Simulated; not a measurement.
{"formula": "V2CoPt", "space_group": "P4/mmm", "property": "magnetocrystalline anisotropy and orbital moments", "method": {"name": "r²SCAN with spin–orbit coupling, in the projected form, by second variation, summed by tetrahedra", "program": "dft", "known_error": "On 20 ferromagnetic metals in our tests, given their measured structures and orders, it had the measured easy direction for 16 and the anisotropy constant within a factor of two for 10, but another order can reverse its sign. r²SCAN has no unique form for spins that can tilt. On 60 random magnets with small cells, in the DFT code but with smearing, older PAW data and coarser k-meshes, the spin–orbit part in its multicollinear form, which we trust less, differed from the projected form's by a median of 21%, and had the other sign for 6. In the projected form, second variation came within 10% of self-consistent runs for 56 of the 58 of those that had both."}, "notes": ["With so heavy an element, second variation can be a third off a self-consistent result.", "The anisotropy is for 0 K, and includes the dipolar energy. We haven't tested the orbital moments against measurements.", "The remaining notes are on the crystal's structure and ground state.", "r²SCAN puts the magnetic metals Cr, Fe and Co too low in energy beside many of their compounds, so one that has been made can seem unstable, most of all where that element is among its competing phases.", "r²SCAN can give a metal moments that are too large, or that the real one lacks, and can choose the wrong order."], "values": {"anisotropy_constant_MJ_per_m3": 0.77, "anisotropy_energy_meV_per_magnetic_atom": 0.25, "easy_axis": "c", "direction_is_clear_of_the_k_point_error": true, "orbital_moments_μB": {"spins along c": {"Co": 0.031, "Pt": 0.016}, "spins along a": {"Co": 0.044, "Pt": 0.012}}}, "structure": {"cell": {"a": 3.72, "c": 3.724}, "sites": [["V", "2e", 0, 0.5, 0.5], ["Co", "1a", 0, 0, 0], ["Pt", "1c", 0.5, 0.5, 0]], "relaxed_in": "r²SCAN", "starting_structure": "a calculated one, made by putting other elements into a structure from the Materials Project or the Crystallography Open Database and relaxing it with the learned potential PET-OMat"}, "ground_state": {"method": "r²SCAN", "program": "dft", "energy_above_hull_meV_per_atom": 63, "magnetic_order": "antiferromagnetic"}, "notes_on_the_results": {"notes": ["In the calculated order, spins are opposed in 1/3 of the Co–Co pairs at 3.72 Å and in 2/3 at 5.26 Å. The real crystal's pattern can be another.", "Spin–orbit coupling is added to the collinear state by second variation. In r²SCAN the spin moments within atomic spheres are Co ±1.16, Pt ±0.07 μB.", "The easy axis is c. Spins at right angles to it, along a, cost 0.247 meV per magnetic atom more, so K = 0.77 MJ/m³, to within about 0.05 from the k-points and how they are summed.", "In meV per magnetic atom, the energy along a less that along c is made of +0.220 from spin–orbit coupling in second variation with smearing, +0.033 from removing the smearing and −0.006 from the dipolar fields between the atoms (without a sample's shape). Half the change in each element's spin–orbit energy is V −0.015, Co +0.133, Pt +0.020. That splits what two elements cause together equally between them, and would add up to the first part if second order were exact. Here the shares add up to +0.138, which is far from it, so they are at best a rough guide to which element causes the anisotropy.", "Orbital moments are means over a site's atoms, projected on orthogonalised (Löwdin) atomic orbitals, in second variation, and positive where parallel to the atom's spin.", "The dipolar part is summed over the spin density of the run without spin–orbit coupling. It leaves out each atom's field on itself, taking an atom to be all the points that lie nearest to it. With touching spheres as the atoms, it would be −0.007 meV per magnetic atom, in place of −0.006.", "In its projected form, r²SCAN sees the spin density only along the direction that is being tested, so a tilt of the spins away from that direction has no exchange field.", "The finest k-mesh has 11,664 points. The directions' energies are summed on it by tetrahedra, which have no smearing but converge more slowly with the k-mesh. The density, the spin and orbital moments and the elements' shares have a Gaussian smearing of 0.1 eV. The PAW data and the cutoff, of 627 eV, are the defaults of the DFT code."]}, "run_times": {"this_property": ["r²SCAN single point (8 atoms, 432 k-points, spin-polarised): 22 s on 4 vCPUs (Intel Xeon).", "NumPy and SciPy, dipolar sum over the spin density: 3 s on 4 vCPUs (Intel Xeon).", "r²SCAN single point with force-theorem magnetic anisotropy, continued from the converged state, 2 runs (8 atoms, 432 k-points, spin-polarised): 3.2 min (3,456-point k-mesh for the non-self-consistent bands) and 6.8 min (11,664-point k-mesh for the non-self-consistent bands) on 4 vCPUs (Intel Xeon).", "Together these used 42 vCPU-minutes."]}}